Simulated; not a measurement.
{"formula": "Ca2HfZrO6", "space_group": "P2_1/c", "property": "electronic permittivity and Born charges", "method": {"name": "HSE06 perturbation theory, with the ions held, on the structure from r²SCAN", "program": "dft", "known_error": "In our tests of HSE06 on 19 crystals without moments, the electronic permittivity was typically 2% from the measured one, and at worst 35% too low."}, "notes": ["The indices and the reflectance, at normal incidence, hold well below the gap and above the vibrations, and the polarisability is by Clausius and Mossotti's relation. A single permittivity is a mean over directions, and the single index and the reflectance follow from the mean electronic permittivity. The principal indices are listed lowest first, and the birefringence is their spread.", "Tensors have x along a and y in the plane of a and b, and a Born tensor is that of the atom at its site's listed position, with a row for each direction of the field. An element's sites are numbered in the structure's order.", "The structure's stability wasn't tested in HSE06.", "The values leave out spin–orbit coupling.", "The remaining notes are on the crystal's structure and ground state.", "The gap in r²SCAN is typically 20 to 30% too narrow, by our tests."], "caution": "Some of these results are doubtful; see the notes after them.", "structure": {"cell": {"a": 5.567, "b": 5.753, "c": 9.737, "beta": 124.85}, "sites": [["Ca", "4e", 0.2367, 0.051, 0.7501], ["Hf", "2a", 0, 0, 0], ["Zr", "2d", 0.5, 0, 0.5], ["O", "4e", 0.1407, 0.2016, 0.4436], ["O", "4e", 0.2449, 0.6998, 0.444], ["O", "4e", 0.3549, 0.0401, 0.2489]], "relaxed_in": "r²SCAN", "starting_structure": "a calculated one from the Alexandria database"}, "values": {"electronic_permittivity": 3.93, "refractive_index": 1.98, "principal_refractive_indices": [1.975, 1.986, 1.989], "birefringence": 0.015, "reflectance_below_the_gap": 0.109, "electronic_polarisability_Å3_per_formula_unit": 15.1, "electronic_permittivity_tensor": [[3.94, 0, 0], [0, 3.96, 0], [0, 0, 3.9]], "born_charges_e": [{"site": "Ca", "mean": 2.39, "tensor": [[2.44, 0.11, 0.01], [0.16, 2.4, 0], [-0.01, 0.01, 2.34]]}, {"site": "Hf", "mean": 5.51, "tensor": [[5.48, 0.38, -0.57], [-0.25, 5.58, 0.09], [0.39, 0.26, 5.46]]}, {"site": "Zr", "mean": 5.56, "tensor": [[5.54, 0.37, 0.54], [-0.22, 5.63, -0.1], [-0.35, -0.24, 5.51]]}, {"site": "O1", "mean": -2.64, "tensor": [[-2.98, 1.15, -0.03], [1.18, -3.11, -0.1], [-0.04, -0.1, -1.85]]}, {"site": "O2", "mean": -2.65, "tensor": [[-2.96, -1.15, 0.02], [-1.18, -3.14, -0.13], [0.01, -0.12, -1.84]]}, {"site": "O3", "mean": -2.64, "tensor": [[-2.02, 0.03, 0.02], [0.13, -1.76, 0.01], [0.02, 0.01, -4.13]]}]}, "ground_state": {"method": "r²SCAN", "program": "dft", "energy_above_hull_meV_per_atom": 0, "magnetic_order": "none"}, "notes_on_the_results": {"notes": ["Those differ slightly, which adds to the error of any difference between the runs, and can by itself fail a check.", "The field's k-mesh was a little too coarse. So HSE06's response is corrected by two thirds of the change that r²SCAN shows from that mesh to a converged one, since HSE06's electronic permittivity changed by about that share in our tests. Uncorrected, the mean electronic permittivity is 3.91."]}, "run_times": {"this_property": ["HSE06 single point (20 atoms, 12 k-points): 13 s on 16 vCPUs (AMD EPYC).", "HSE06 DFPT permittivity and Born charges with their ground state (20 atoms, 12 k-points): 7.8 min on 16 vCPUs (AMD EPYC).", "r²SCAN DFPT permittivity and Born charges with their ground state (20 atoms, 12 k-points): 50 s on 16 vCPUs (AMD EPYC).", "r²SCAN DFPT permittivity and Born charges with their ground state (20 atoms, 36 k-points, further k-points of its own for the field's response): 23 s on 16 vCPUs (AMD EPYC).", "Together these used 2.5 vCPU-hours."]}}